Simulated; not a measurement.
{"formula": "Ba2YGaTe5", "space_group": "Cmc2_1", "property": "each d shell's own U and V, and the gap and moments with them", "method": {"name": "linear response for U and V in r²SCAN, starting from the crystal as relaxed in r²SCAN+rVV10", "program": "dft", "settings": {"element": "Y"}, "run_in": "r²SCAN+U+V", "as_run": ["The DFT code calculated U and V by linear response in r²SCAN, without spin and with no atom moved, and repeated that until they were self-consistent."], "by_quantity": ["band gap: r²SCAN with its own U and V"], "in_general": "U, the repulsion within a d shell, and V, that with the ligands' p shells, come from their occupations' response to shifted levels, self-consistently in r²SCAN, on the ground state's structure and magnetic order. A U belongs to its functional and orbitals, here the 2+ ions'. Gaps missed measured ones by 0.4 eV on average in chlorides, bromides and chalcogenides, and 1 in oxides. MnF₂'s is over 3 eV too narrow. The DFT code calculates the states, their responses and each U and V. Our own scripts take means, gaps and orbitals' shares from its outputs, and the middle of any V that it gives only as a range.", "caveats": ["U and V are calculated, but the orbitals on which they act were chosen here partly for giving gaps nearer to some measured ones, perhaps including this crystal's."]}, "notes": ["The DFT code calculated U and V by linear response in r²SCAN, without spin and with no atom moved, and repeated that until they were self-consistent."], "values": {"mean_U_by_linear_response_in_r²SCAN_in_eV": 2.53, "mean_V_to_the_ligands_by_linear_response_in_r²SCAN_in_eV": 0.28, "band_gap_by_r²SCAN+U+V_in_eV": 0.74, "band_gap_by_r²SCAN+U_with_its_own_U_and_no_V_in_eV": 0.73, "largest_moment_of_an_atom_by_r²SCAN+U+V_in_μB": 0}, "structure": {"cell": {"a": 4.467, "b": 20.16, "c": 14.149}, "sites": [["Ba", "4a", 0, 0.1215, 0], ["Ba", "4a", 0, 0.1268, 0.3612], ["Y", "4a", 0, 0.204, 0.6625], ["Ga", "4a", 0, 0.4405, 0.2609], ["Te", "4a", 0, 0.0439, 0.653], ["Te", "4a", 0, 0.2969, 0.0175], ["Te", "4a", 0, 0.3126, 0.3168], ["Te", "4a", 0, 0.3518, 0.6795], ["Te", "4a", 0, 0.4984, 0.9207]], "relaxed_in": "r²SCAN+rVV10", "starting_structure": "a measured one from the Crystallography Open Database"}, "notes_on_the_results": {"notes": ["U: Y 2.53 eV. V: Y–Te 0.36 eV at 2.99 Å and 0.17 eV at 3.23 Å, with 0.24 to 0.34 eV at lengths between.", "Raising the d levels of one Y atom drives electrons out of its shell at 0.302 per eV with the potential held, and at 0.174 once the other electrons have responded. U is roughly the difference of those two rates' reciprocals.", "Occupations of the natural d orbitals, out of 1: Y, 1.26 electrons, 0.22 × 2, 0.06 × 3 of each spin.", "Band gap: U and V give 0.74 eV, the same U alone gives 0.73 eV, and plain r²SCAN gives 0.72 eV.", "Within 0.3 eV of the k-mesh's band edges, the valence band is 94% Te p, and the conduction band 37% Te p and 62% other orbitals. Here d is counted on the 2+ ions' orbitals, and the other orbitals are all the rest, such as s bands and the other cations' empty shells."]}, "run_times": {"this_calculation": ["r²SCAN+U+V self-consistent Hubbard parameters by DFPT with ground states and bands (18 atoms, 3 k-points, 3-point q-mesh): 3.9 min on 32 vCPUs (AMD EPYC)."]}}